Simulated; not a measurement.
{"formula": "Sr3WN3", "space_group": "P6_3/m", "property": "optical response and colour of a metal", "method": {"name": "r²SCAN", "program": "dft", "known_error": "In our tests on 21 metals, its reflectance near 633 nm missed the measured one by 4 percentage points in the median, but by 19 to 28 in copper, TiN and AuAl₂, and in an earlier test by 38 in VN."}, "notes": ["The spectrum is that of independent particles, without local fields or spin–orbit coupling. The free electrons' damping isn't calculated, but taken as 0.1 eV. The transitions between bands are smeared by 0.1 eV, and their lifetimes, which would smooth peaks and dips, are left out.", "A reflectance is a flat surface's at normal incidence, and the colour is that of its mirror reflection in daylight. They and ε are means over polarisations. The film is free-standing and has that mean ε, and the sunlight is AM1.5G. The sphere is far smaller than the wavelength, and a value for a range is a mean over photon energy."], "caution": "Some of these results are doubtful; see the notes after them.", "values": {"unscreened_plasma_energy_of_free_electrons_eV": null, "polarisation_of_plasmon_and_onset": "none, as they are those of the mean ε", "lowest_plasmon_eV": null, "interband_onset_eV": null, "reflectance_percent": {"450 nm": 26, "550 nm": 24, "633 nm": 22, "650 nm": 20}, "permittivity_at_633_nm": {"ε1": 7.3, "ε2": 1.4}, "interband_ε2": {"0.5 eV": 6.1, "0.75 eV": 4.5, "1 eV": 4.4, "1.25 eV": 3.6, "1.5 eV": 1.9, "2 eV": 1.7, "3 eV": 4.0, "5 eV": 4.5}, "colour_CIELAB": {"L*": 56, "a*": -3, "b*": -3, "C*": 4}, "sunlight_absorbed_by_an_opaque_piece_percent": 78, "daylight_through_a_10_nm_film_percent": 65, "width_of_hyperbolic_range_eV": 0.09, "absorption_of_a_small_sphere_in_water_um2_per_um3": {"400 to 700 nm": 9.0, "700 to 1350 nm": 5.2}, "mean_interband_ε2_from_800_to_2500_nm": 4.0}, "structure": {"cell": {"a": 7.945, "c": 5.336}, "sites": [["Sr", "6h", 0.35, 0.0952, 0.25], ["W", "2c", "1/3", "2/3", 0.25], ["N", "6h", 0.1159, 0.6953, 0.25]], "relaxed_in": "r²SCAN", "starting_structure": "a calculated one from the Materials Project"}, "ground_state": {"method": "r²SCAN", "program": "dft", "energy_above_hull_meV_per_atom": 39, "magnetic_order": "none"}, "notes_on_the_results": {"notes": ["In this method it is a semimetal, whose few free carriers depend on how the Fermi level is smeared. Their plasma energy comes out about 1.2 eV (0.3 across c and 2.1 along c), which is too rough to count as a value, and the plasmon gets none either.", "Up to 8 eV, the mean ε₂ of the transitions between bands has local peaks of 6.0 at 0.6 eV, 5.8 at 2.6 eV and 7.3 at 5.9 eV. It is already over 1 at 0.3 eV, the lowest energy that is looked at, so no onset is given.", "At 633 nm, depending on the polarisation, it reflects 20% across c and 24% along c, a contrast of 4 points.", "Between 0.5 and 5 eV, a small sphere of it in water absorbs with its most prominent peak at 1.24 eV, where its cross-section for each volume is 7.2 μm² per μm³ and ε is 2.7 + 5.5i for the polarisation that absorbs most. By 5 eV that cross-section has risen further, to 26. The sphere's plasmon needs ε₁ near −3.5 and a small ε₂.", "From 0.3 eV, the lowest energy that is looked at, to 0.39 eV the crystal is hyperbolic: ε₁ is negative for one polarisation and positive for another, and in both larger in size than ε₂. The loss matters least at 0.30 eV, where ε is 11 + 3.9i across c and −29 + 16i along c. Its upper end is set by the negative ε₁, and just beyond it ε is −11 + 11i along c.", "The remaining notes are on the crystal's structure and ground state.", "The ground state's bands, in r²SCAN, touch or overlap only slightly, and that functional can close a real gap."]}, "run_times": {"this_property": ["r²SCAN single point with independent-particle optics (14 atoms, 175 k-points, 183 bands, k·p interpolation between the k-points): 73 s on 4 vCPUs (AMD EPYC)."]}}